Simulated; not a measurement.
{"formula": "Ti2Co2Ir2ZnIn", "space_group": "P-4m2", "property": "Bader charges", "method": {"name": "r²SCAN, with Bader's analysis of the density", "program": "our DFT code", "known_error": "In our tests on over 100 crystals, our DFT code's and VASP's mean charges of an element differed by 0.01 e in the median, and by about 0.3 e at most, in perchlorates, where our DFT code's match a calculation with all the electrons."}, "notes": ["A Bader charge is not an oxidation state: in a salt it's usually smaller, and in an alloy it also counts how the atoms share the space.", "Our own script averages the atoms' charges, and gives any maximum of the density on a bond between two like atoms of a non-metal or metalloid to those atoms.", "Electrons between the atoms, as in an electride, count as an atom's unless the density has a maximum there.", "The values leave out spin–orbit coupling.", "The remaining notes are on the crystal's structure and ground state.", "r²SCAN puts the magnetic metals Cr, Fe and Co too low in energy beside many of their compounds, so one that has been made can seem unstable, most of all where that element is among its competing phases.", "r²SCAN can give a metal moments that are too large, or that the real one lacks, and can choose the wrong order."], "values": {"mean_charges_e": {"Ti": 1.5, "Co": -0.22, "Ir": -1.64, "Zn": 0.3, "In": 0.43}, "mean_basin_volumes_Å3": {"Ti": 9.2, "Co": 13.2, "Ir": 21.5, "Zn": 11.2, "In": 14.6}}, "structure": {"cell": {"a": 4.313, "c": 6.111}, "sites": [["Ti", "1a", 0, 0, 0], ["Ti", "1c", 0.5, 0.5, 0.5], ["Co", "2g", 0, 0.5, 0.2385], ["Ir", "2g", 0, 0.5, 0.7602], ["Zn", "1b", 0.5, 0.5, 0], ["In", "1d", 0, 0, 0.5]], "relaxed_in": "r²SCAN", "starting_structure": "a calculated one from the Open Quantum Materials Database"}, "ground_state": {"method": "r²SCAN", "program": "our DFT code", "energy_above_hull_meV_per_atom": 18, "magnetic_order": "antiferromagnetic"}, "run_times": {"this_property": ["Our DFT code, r²SCAN single point with Bader charges (8 atoms, 768 k-points, spin-polarised): 49 s on 16 vCPUs (AMD EPYC)."]}}